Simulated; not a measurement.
{"step": "Si3H8* → SiH3SiHSiH3* + H*", "covered_by": "iPr-amd*, 2 in the cell, or 1.3 a nm²", "abbreviations": {"iPr-amd": "N,N'-diisopropylacetamidinate, C8H17N2"}, "face": "CoSi(100)", "about": "Part of a network of reactions for the thermal atomic layer deposition of CoSi on itself. The slab was cut from the crystal at rev-vdW-DF2's lattice (a = 4.419 Å), and is 7.5 Å thick, with its lowest 50% of atoms held and Co and Si outermost. In rev-vdW-DF2 it had the lowest surface energy, by only 1 to 3%, of 29 endings of 6 low-index faces that aren't polar, each in its smallest cell, at chemical potentials midway between those of the film's equilibria with its two neighbouring solids. In rev-vdW-DF2's tests of this slab with Cl, CO and an adatom, a finer k-mesh than the energies' moved an energy of adsorption by up to 0.008 eV (0.5%), a wider cell (where the site was the same) by 0.005 eV (0.3%), and more held layers by 0.01 eV (0.7%), where the percentages are of those energies' mean size. The clean slab has no moment in rev-vdW-DF2, but r²SCAN+rVV10 has a magnetic state that is 20 meV an atom lower, which isn't used.", "method": "Plane-wave PAW DFT in our DFT code. rev-vdW-DF2 made the structures and vibrations, from starts that learned potentials proposed, and r²SCAN+rVV10, optB88-vdW and RPBE are single points on those structures. optB88-vdW is close kin to rev-vdW-DF2, so their agreement shows little. RPBE has no dispersion, so it binds large fragments too weakly, to the slab and to each other. A star marks what is adsorbed. Energies are electronic, with no zero-point energy unless they say so. PET-MAD ran with D3 dispersion. The slab is Co64Si64, with its lowest 64 atoms held, in a cell of 1.56 nm² by 25 Å, with a dipole correction. Its k-mesh is 2×2 shifted for structures and 2×2 shifted for energies, which are extrapolated from a Gaussian smearing of 0.2 eV. Each energy had a search for lower electronic states. rev-vdW-DF2's also tested for a magnet, and the other methods have spin only where it found one. In a bond or a structure the slab's atoms are marked (s) and the layer's (l), and z is from the slab's highest atom under the layer alone. Atoms count as bonded within 1.22 times the sum of their covalent radii plus 0.1 Å, and hollows of different stacking aren't told apart. Wavenumbers are with the slab held still, so by the reduced mass the stretch of a bond to one of its atoms is too low, by up to about half where that atom is much the lighter. The layer is held still too, so the stretch of a heavy atom's bond to one of its light atoms can be several times too low. The layer's copies are spectators, and whatever the equation names is added to them. Every structure has that same count, which stay whole on the slab but are arranged anew, and its energy is taken against the layer alone, as its own search arranged it, which needn't be the lowest way. What is added can squeeze the spectators into the rest of a small cell, which can cost more than on a wide face at this coverage. Only a metal atom that is added, bare or in a complex, may bond to spectators, and not if one of its ligands is their like. Any other bond to one counts as another species, and so as another step. Whether such a layer would form, or last at a process's temperature, isn't tested here. Each reactant and product is at its lowest found, in a cell of its own with the whole layer. But Si3H8* was sought by landing the free molecule, so a lower form may lie behind a barrier. A path may pass through such a form, and the values still count from the given one.", "the_layer_alone_in_rev-vdW-DF2": {"copies_by_their_bonds": {"N to 1 Co; N to 1 Si": 2}}, "search": "The learned potential PET-MAD began 18 scans and 40 guesses with the bonds half made, tried tops in 64 further arrangements of the spectators, and refined the lowest. DFT tried 3 of its lowest paths, and a lower one may exist. Moves between sites, of the spectators too, are taken to be faster than the step.", "known_errors": ["Against 15 barriers of small molecules on Ru, Rh, Ir and NiAl, derived from measurements (three are those of functionals that match molecular beams, one of them RPBE), the mean absolute error was 0.41 eV (46% of the mean size) in rev-vdW-DF2, 0.50 (55%) in r²SCAN+rVV10, 0.35 (39%) in optB88-vdW and 0.16 (18%) in RPBE. On average rev-vdW-DF2 put the 7 from the gas 0.56 eV (77%) too low, the 5 splittings on the surface 0.29 eV (31%) too low and the 3 recombinations 0.28 eV (22%) too high. In rev-vdW-DF2, 29 differences between them of over 0.2 eV (0.87 on average) were 58% off, and 86% had the right sign. So rev-vdW-DF2 missed our pass mark (0.2 eV and 25%, with differences under 50% off and 85% right in sign). RPBE met it. Trends between faces are barely tested. No measured case had a halogen, a precursor or a large ligand, or was on Mo or a silicide.", "That check is of clean faces. Among spectators only two values were checked, water's binding among O on Ru and CO's barrier to burning among O on Rh (with 0.44 of a layer, against the measured 0.5), and the mean absolute error was 0.18 eV (20% of the mean size) in rev-vdW-DF2, 0.33 (37%) in r²SCAN+rVV10, 0.18 (21%) in optB88-vdW and 0.27 (30%) in RPBE. These are too few for a pass.", "A lower arrangement may exist. A fragment that is no step's reactant has seldom had such a start.", "Of 161 random states and tops on covered faces, a search twice as long from another seed found one lower by over 0.1 eV for 29 (18%), by 1.12 eV at most, and only a higher one for 25. It found one for 1 of the 2 that had none.", "In 14 random cases with no spin in the narrower cells, VASP's r²SCAN+rVV10 gave the saddles' heights over their two ends within 0.008 eV of this program's on average (1.0% of their mean size), and 0.04 eV at worst."], "outcome": "The top is a saddle that was converged on DFT's forces, with a negative curvature along its mode. DFT relaxations from its two sides gave the structures before and after it. Those could stop at 0.05 eV/Å, so either may be a shelf and no true minimum.", "top_above_the_reactants_eV": {"covered": {"rev-vdW-DF2": 0.24, "r²SCAN+rVV10": 0.25, "optB88-vdW": 0.26, "RPBE": 0.28, "range": "0.04 eV, 16% of their mean size (0.02 eV without RPBE)"}, "clean": {"rev-vdW-DF2": 0.29, "r²SCAN+rVV10": 0.31, "optB88-vdW": 0.31, "RPBE": 0.31}}, "top_above_the_free_molecule_eV": {"covered": {"rev-vdW-DF2": -2.95, "r²SCAN+rVV10": -3.47, "optB88-vdW": -2.68, "RPBE": -0.8, "range": "2.67 eV, 108% of their mean size (0.79 eV without RPBE)", "signs": "agree"}, "clean": {"rev-vdW-DF2": -3.18, "r²SCAN+rVV10": -3.7, "optB88-vdW": -2.84, "RPBE": -1.79}}, "top_above_the_products_eV": {"covered": {"rev-vdW-DF2": 0.09, "r²SCAN+rVV10": 0.07, "optB88-vdW": 0.06, "RPBE": 0.07, "range": "0.03 eV, of values near zero (0.03 eV without RPBE)"}, "clean": {"rev-vdW-DF2": 0.7, "r²SCAN+rVV10": 0.73, "optB88-vdW": 0.62, "RPBE": 0.69}}, "reaction_energy_eV": {"covered": {"rev-vdW-DF2": 0.15, "r²SCAN+rVV10": 0.18, "optB88-vdW": 0.2, "RPBE": 0.21, "range": "0.06 eV, 32% of their mean size (0.05 eV without RPBE)", "signs": "agree"}, "clean": {"rev-vdW-DF2": -0.41, "r²SCAN+rVV10": -0.42, "optB88-vdW": -0.3, "RPBE": -0.38}}, "rise_of_the_top_from_the_clean_face_eV": {"rev-vdW-DF2": 0.23, "r²SCAN+rVV10": 0.22, "optB88-vdW": 0.16, "RPBE": 0.99, "range": "0.83 eV, 208% of their mean size (0.07 eV without RPBE)", "signs": "agree"}, "entrance": "PET-MAD pressed the molecule through the layer onto the slab and lifted it off in several ways, and DFT relaxed only the highest point of the lowest one or two, with the height of its centre held and springs that keep its bonds from stretching far, which can raise it. A point whose layer then moved by over 0.8 Å is passed over, so the easiest way in may be lower. It lay 6.4 Å from the slab, and at -0.25 eV against the free molecule in rev-vdW-DF2. So no clear barrier over the gas was seen, but the potential may hide one further in. The layer moved by up to 0.4 Å in that relaxation, so a point further in may lie higher.", "rates": {"about": "By transition-state theory, at kT/h over the highest in free energy of the top and the two sides, with no tunnelling, diffusion or count of equivalent paths. Where two fragments meet, a constant is per site, and is to be multiplied by both coverages. The adsorbate's atoms vibrate harmonically on a rigid slab, with imaginary modes and those under 50 cm⁻¹ raised to that, which understates the entropy of what is loosely bound. They leave out the layer's own vibrations and the entropy of its arrangements.", "°C": [200, 300, 400], "forward": {"rev-vdW-DF2_zero_point_change_to_the_top_eV": -0.06, "rev-vdW-DF2_prefactor_over_the_top_at_300_°C_per_s": "1.1e+13", "log10_rate_constant_per_s": {"rev-vdW-DF2": [11.1, 11.5, 11.8], "r²SCAN+rVV10": [11.0, 11.4, 11.7], "optB88-vdW": [10.9, 11.3, 11.6], "RPBE": [10.7, 11.1, 11.5], "range": [0.4, 0.4, 0.3], "range_without_RPBE": [0.2, 0.2, 0.2]}}, "backward": {"rev-vdW-DF2_zero_point_change_to_the_top_eV": -0.03, "rev-vdW-DF2_prefactor_over_the_top_at_300_°C_per_s": "1.2e+13", "log10_rate_constant_per_s": {"rev-vdW-DF2": [12.4, 12.5, 12.7], "r²SCAN+rVV10": [12.6, 12.7, 12.8], "optB88-vdW": [12.7, 12.8, 12.9], "RPBE": [12.5, 12.7, 12.8], "range": [0.3, 0.3, 0.2], "range_without_RPBE": [0.3, 0.3, 0.2]}}, "from_the_gas": {"about": "Of an ideal gas that is trapped at every collision, and then either leaves or takes this step, on 15 sites a nm². It assumes a free way to where the path begins, which may be a ready hole in the layer, so the real chance may be orders of magnitude lower.", "collisions_per_site_and_s_at_10_Pa": [8400.0, 7600.0, 7000.0], "log10_chance_per_collision_if_the_way_in_is_free": {"rev-vdW-DF2": [0.0, 0.0, 0.0], "r²SCAN+rVV10": [0.0, 0.0, 0.0], "optB88-vdW": [0.0, 0.0, 0.0], "RPBE": [0.0, 0.0, -0.3], "range": [0.0, 0.0, 0.3], "range_without_RPBE": [0.0, 0.0, 0.0]}}}, "in_rev-vdW-DF2": {"apart": {"Si3H8*": "Si to 1 Co; H to 1 Co (×3); Si to 1 Co and 1 Si (×2)", "H*": "H to 1 Co and 1 Si", "SiH3SiHSiH3*": "Si to 1 Co and 1 Si; H to 1 Co (×3); Si to 1 Co and 2 Si; Si to 1 Co"}, "along_the_path": {"before": {"eV_against_the_top_on_the_structures_mesh": -0.26, "parting_Si5–H7_Å": 1.8, "bonded": "Si to 1 Co; H to 1 Co (×3); Si to 1 Co and 1 Si (×2)"}, "top": {"eV_against_the_top_on_the_structures_mesh": 0.0, "parting_Si5–H7_Å": 2.81, "bonded": "Si to 1 Co; H to 1 Co (×3); Si to 1 Co and 1 Si (×2)"}, "after": {"eV_against_the_top_on_the_structures_mesh": -0.01, "parting_Si5–H7_Å": 2.98, "bonded": "Si to 1 Co; H to 1 Co (×2); Si to 1 Co and 1 Si (×2); H to 2 Co"}}, "at_the_top": {"bonds_to_the_slab_Å": {"Si1–Co(s)": [2.32], "H4–Co(s)": [1.52], "Si5–Co(s)": [2.25], "Si5–Si(s)": [2.49], "H7–Co(s)": [1.56], "Si8–Co(s)": [2.29], "Si8–Si(s)": [2.39], "H11–Co(s)": [1.54]}, "own_bonds_Å": {"Si1–H2": 1.51, "Si1–H3": 1.51, "Si1–H4": 1.86, "Si1–Si5": 2.39, "Si5–H6": 1.51, "Si5–Si8": 2.77, "Si8–H9": 1.5, "Si8–H10": 1.49, "Si8–H11": 1.76}, "bader_charge_e": -0.32, "bader_charges_e": {"Si1": 1.53, "Si5": 0.69, "Si8": 1.57}, "work_function_eV": {"the_layer_alone": 3.44, "with_it": 3.61}, "wavenumbers_cm-1": "373i 97 144 162 182 227 240 280 297 319 385 391 417 433 445 503 579 623 645 663 674 761 880 908 966 1638 1757 1856 2009 2024 2062 2101 2183", "to_the_nearest_spectators_Å": ["H4–H(l) 2.11", "Si1–H(l) 2.89"], "structure_Å": "Si1 0.00 0.00 1.96; H2 -0.89 0.08 3.17; H3 1.14 -0.86 2.46; H4 -1.15 -1.33 1.34; Si5 1.13 2.10 1.75; H6 1.69 2.52 3.09; H7 3.65 2.51 0.57; Si8 -0.36 4.43 1.89; H9 0.80 4.97 2.67; H10 -1.45 4.06 2.83; H11 -0.92 6.01 1.36; Co(s) -0.85 -0.79 -0.05; Si(s) 0.10 3.29 -0.17; Co(s) 2.29 2.27 -0.17; Co(s) -0.90 5.46 -0.08; H(l) -2.15 -2.17 2.99; H(l) -2.48 1.46 2.19"}}, "notes": ["Some of the clean face's values are from a cell of another width.", "The clean face's top is no saddle."], "doubts": ["Some of these results are doubtful; see the notes after them."], "notes_on_the_results": {"doubts": ["In rev-vdW-DF2 1 of 4 starts of Si3H8* didn't stay as they were. The lowest of those became SiH3SiH2SiH2* + H*, 0.19 eV above the given state, which may be short-lived.", "On PET-MAD 23 of 56 starts of Si3H8* broke up, so it may split where it reaches the slab, as most of those starts put it in a ready hole in the layer. Its state is only the lowest that stayed whole.", "In rev-vdW-DF2 2 of 4 starts of Si3H8* on the clean face didn't stay as they were. The lowest of those became SiH3SiH2SiH2* + H*, 0.19 eV above the given state, which may be short-lived.", "On PET-MAD 58 of 112 starts of Si3H8* on the clean face broke up, so it may split as it lands. Its state is only the lowest that stayed whole."]}, "run_times": ["a search for a fragment's layers with the learned potential PET-MAD (236 atoms): 4,004 s on 16 vCPUs (AMD EPYC).", "anneals by molecular dynamics, and relaxations with a learned potential, and not DFT (182 atoms): 47 s on one shared H100.", "relaxations with a learned potential, and not DFT (182 atoms): 3 s on one shared H100.", "rev-vdW-DF2 relaxation of a slab in our DFT code, 4 runs (182 atoms): 355 to 525 s each on 16 vCPUs (AMD EPYC).", "rev-vdW-DF2 single point on a slab in our DFT code, with a search for lower electronic states, 3 runs (182 to 193 atoms): 168 to 2,221 s each on 16 vCPUs (AMD EPYC, Intel Xeon).", "a search for a fragment's poses with the learned potential PET-MAD (139 atoms): 1,536 s on 16 vCPUs (AMD EPYC).", "a search for a step's saddles with the learned potential PET-MAD, 2 runs (139 to 193 atoms): 1,199 to 2,315 s each on 16 vCPUs (AMD EPYC).", "a search for a fragment's poses among spectators with the learned potential PET-MAD (193 atoms): 3,159 s on 16 vCPUs (Intel Xeon).", "rev-vdW-DF2 search for a saddle and its ends in our DFT code, with the learned potential PET-MAD choosing the steps (193 atoms): 2,968 s on 16 vCPUs (Intel Xeon).", "r²SCAN+rVV10 single point on a slab in our DFT code, with a search for lower electronic states, 2 runs (182 to 193 atoms): 346 to 472 s each on 16 vCPUs (AMD EPYC, Intel Xeon).", "optB88-vdW single point on a slab in our DFT code, with a search for lower electronic states, 2 runs (182 to 193 atoms): 71 s each on 16 vCPUs (AMD EPYC).", "RPBE single point on a slab in our DFT code, with a search for lower electronic states, 2 runs (182 to 193 atoms): 44 to 58 s each on 16 vCPUs (AMD EPYC).", "rev-vdW-DF2 force constants of an adsorbate by finite differences in our DFT code, 2 runs (193 atoms): 1,029 to 1,141 s each on 16 vCPUs (Intel Xeon)."]}